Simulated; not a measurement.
{"formula": "Cs2Pb2Si2O7", "space_group": "P-3m1", "property": "electric field gradients and quadrupole couplings", "method": {"name": "r²SCAN", "program": "dft", "known_error": "In our tests on 74 crystals, 83 quadrupole couplings of various elements lay typically 10% from the measured ones, and within 25% four times in five, though small ones can be far off."}, "notes": ["The gradients are for atoms at rest. Vzz is the tensor's principal value of largest size. A coupling is the size of eQVzz/h, for the isotope's tabulated quadrupole moment Q (Stone, IAEA, INDC(NDS)-0833, 2021). A site's number counts its element's sites in the structure's order.", "Spin–orbit coupling is left out, which can move the gradients at and beside Pb. In our tests it moved some heavy elements' by next to nothing, and Bi's in Bi₂Se₃ by over half.", "We haven't compared a gradient at Pb with measurement, so the known error doesn't cover it.", "The remaining notes are on the crystal's structure and ground state.", "The gap in r²SCAN is typically 20 to 30% too narrow, by our tests."], "structure": {"cell": {"a": 5.788, "c": 8.406}, "sites": [["Cs", "2d", "1/3", "2/3", 0.4044], ["Pb", "2d", "1/3", "2/3", 0.8942], ["Si", "2c", 0, 0, 0.1967], ["O", "1a", 0, 0, 0], ["O", "6i", 0.1542, 0.8458, 0.7419]], "relaxed_in": "r²SCAN", "starting_structure": "a calculated one, made by putting other elements into a structure from the Materials Project or the Crystallography Open Database and relaxing it with the learned potential PET-OMat"}, "values": {"sites": {"Cs": {"Vzz_1e21_V_per_m2": 4.5, "asymmetry": 0.0, "isotope": "133Cs", "quadrupole_coupling_size_MHz": 0.373, "highest_NQR_line_MHz": 0.08}, "Pb": {"Vzz_1e21_V_per_m2": -30.1, "asymmetry": 0.0}, "Si": {"Vzz_1e21_V_per_m2": 2.98, "asymmetry": 0.0}, "O1": {"Vzz_1e21_V_per_m2": 9.05, "asymmetry": 0.0, "Vzz_axis": "along c (towards a neighbouring Si)", "isotope": "17O", "quadrupole_coupling_size_MHz": 5.6, "highest_NQR_line_MHz": 1.68}, "O2": {"Vzz_1e21_V_per_m2": 6.29, "asymmetry": 0.48, "Vzz_axis": "at 28° to its shortest bond (to Si)", "isotope": "17O", "quadrupole_coupling_size_MHz": 3.89, "highest_NQR_line_MHz": 1.12}}}, "ground_state": {"method": "r²SCAN", "program": "dft", "energy_above_hull_meV_per_atom": 0, "magnetic_order": "none"}, "notes_on_the_results": {"notes": ["By Löwdin's projections, O1's p orbital along the axis of Vzz holds 1.59 electrons, and the two across it 1.82 each on average; O2's p orbital along the axis of Vzz holds 1.58 electrons, and the two across it 1.75 each on average. These counts move charge from anions to cations, so they compare only between sites with like neighbours, and to about 0.03 electron. In our tests such counts followed large changes of a gradient, but not always those of about 10%."]}, "run_times": {"this_property": ["r²SCAN single point with electric field gradients (13 atoms, 240 k-points): 19 s on 4 vCPUs (Intel Xeon).", "r²SCAN single point (13 atoms, 240 k-points): 27 s on 4 vCPUs (Intel Xeon).", "Together these used 3.1 vCPU-minutes."]}}